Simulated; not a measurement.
{"formula": "DyRh2Si2", "space_group": "I4/mmm", "property": "electric field gradients and quadrupole couplings", "method": {"name": "r²SCAN", "program": "our DFT code", "known_error": "In our tests on 74 crystals, 83 quadrupole couplings of various elements lay typically 10% from the measured ones, and within 25% four times in five, though small ones can be far off."}, "notes": ["The gradients are for atoms at rest. Vzz is the tensor's principal value of largest size.", "In our tests on five metals of lanthanides with 4f in the core, each relaxed in both codes, our DFT code's and VASP's gradients at atoms other than the lanthanide and Pt differed by up to a quarter, and small ones and their asymmetries by more.", "The remaining notes are on the crystal's structure and ground state.", "Dy is calculated as trivalent, with its 4f electrons held in the core, so their moment and levels are left out. Its PAW file is pslibrary's, regenerated with an added f projector that was set by agreement with VASP."], "caution": "Some of these results are doubtful; see the notes after them.", "values": {"sites": {"Dy": {"Vzz_1e21_V_per_m2": null}, "Rh": {"Vzz_1e21_V_per_m2": -1.46, "asymmetry": 0.0, "Vzz_axis": "along c"}, "Si": {"Vzz_1e21_V_per_m2": 0.73, "asymmetry": 0.0}}}, "structure": {"cell": {"a": 4.034, "c": 9.937}, "sites": [["Dy", "2a", 0, 0, 0], ["Rh", "4d", 0, 0.5, 0.25], ["Si", "4e", 0, 0, 0.3778]], "relaxed_in": "r²SCAN", "starting_structure": "a calculated one from the Materials Project"}, "ground_state": {"method": "r²SCAN", "program": "our DFT code", "energy_above_hull_meV_per_atom": 0, "magnetic_order_without_4f_moments": "none"}, "notes_on_the_results": {"notes": ["In 10²¹ V/m², Vzz comes out as −7.07 (asymmetry 0.00) at Dy. That isn't given as a value, since the 4f electrons are frozen as a round shell, which leaves out their own gradient.", "By Löwdin's projections, Rh's d orbitals hold 8.37 electrons, and dxy + dx²−y² − (dxz + dyz)/2 − dz² is −0.11, with z along the axis of Vzz. These counts move charge from anions to cations, so they compare only between sites with like neighbours, and to about 0.03 electron. A positive imbalance makes Vzz more positive, but uneven p orbitals, which aren't counted, often outweigh it.", "At Si, a coarser mesh of k-points may change the gradient by up to a quarter, or by 0.04 × 10²¹ V/m² where it is small."]}, "run_times": {"this_property": ["Our DFT code, r²SCAN single point with electric field gradients, 2 runs (5 atoms): 18 s (4,800 k-points) and 24 s (2,304 k-points) on 4 vCPUs (AMD EPYC).", "Our DFT code, r²SCAN single point (5 atoms, 1,125 k-points): 11 s on 4 vCPUs (AMD EPYC).", "Together these used 3.5 vCPU-minutes."]}}